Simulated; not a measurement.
{"material": "amorphous WO₃", "defect": "S in place of O", "method": "These results are calculated by density functional theory, in the hybrid HSE06 unless a key names another functional. The film is modelled by 6 periodic cells, with no surface, which were chosen from 7 for a low energy and a wide gap. First the learned potential PET-MAD-S 1.6 quenched them from the melt at about 70 K/ps, with springs to keep hot anions from pairing. r²SCAN then aged each by keeping whichever of over 100 local disturbances lowered it, and r²SCAN+rVV10 relaxed it to zero stress. Plain r²SCAN then relaxed its atoms once more. Each site is a random O atom of a cell. The film only relaxes about the defect, and isn't melted or annealed with it, so an impurity that was there during growth may be bonded otherwise. Our plane-wave PAW DFT code relaxed each charge at fixed volume and spin, first in r²SCAN (500 eV) from distorted starts and from the neighbouring charges' structures, and then in HSE06 (450 eV) from the best of those, at Γ. Spin–orbit coupling and zero-point motion are left out. Charged cells have Kumagai and Oba's correction, and vertical levels that of Gake et al., both in our own code, with the film's dielectric constants from perturbation theory in r²SCAN, at Γ in one to three of its cells.", "known_error": "In our tests, mostly on vacancies, H and main-group guests in oxides and nitrides, a site's thermodynamic level in HSE06 moved by 0.05 eV in VASP at the same structures (root mean square), by 0.2 in a cell four times as large, and by 0.2 with 60% more starts, which moved a mean of six sites by 0.1. Most hardly moved, and a few by 1 eV or more. Those starts moved HSE06's vertical levels by 0.4 eV, and formation energies in both HSE06 and r²SCAN by 0.2, apart from two sites in Si₃N₄. Where we compared them, HSE06's gaps of such cells lay from about 1.5 eV under measured ones (SiO₂ and AlN) to about 1 over (Nb₂O₅), so whether a level near an edge is in a real film's gap isn't settled.", "check_against_measurements": "In HSE06, eleven vertical levels in amorphous oxides were 0.9 eV from measured absorption, photoemission and detrapping energies (root mean square), which misses our bar of 0.6, though an absorption also has the attraction that these leave out. The error in a change was 1.2 eV, against 2.1 for predicting none. HSE06's thermodynamic levels in two silicate glasses failed against redox potentials in melts: under 80% of pairs were in order, and changes were worse than predicting none. A melt compensates each charge and these cells don't, and the errors follow the defect's charge, by about 1 eV for each unit.", "definitions": "A level is the Fermi level at which two relaxed charges are equal in energy, whatever barrier lies between them. A vertical level keeps the atoms of its first charge, and has no attraction between electron and hole. Each method's edges are its own highest filled and lowest empty levels of the same cell with nothing added. They can be tail states, and they and the film's own traps can lie on the miscoordinated atoms that a fast quench leaves. U is the level at which a charge gains an electron less that at which it loses one. It is given only at sites where every carrier is on or beside the defect, so its mean needn't be the difference of the mean levels. A carrier counts as spread if under about half of it lies in a sphere of 15 atoms' volume. So small a cell can't hold a shallow, hydrogen-like state. A state with no unpaired electron is spin-restricted. Each method has its own state of each charge, which is the lowest that it found, except that one with a spread carrier has to be 0.7 eV lower to count, and one with a carrier trapped elsewhere 0.5 eV. Charges that weren't tried can be lower, as the film itself can trap further carriers. A bond is any contact within 0.45 Å of the covalent radii's sum that no third atom bridges at over 80°. Formation energies have the Fermi level at the method's own valence edge, and exchange atoms with orthorhombic S₈ and O₂ molecules. They leave out what the glass itself gained, where undoing the defect shows a gain. An atom's spin or share is that in its Voronoi cell.", "charges_tried": ["+2", "+1", "0", "−1"], "site": "3 of 6", "place_angstrom": [12.19, 6.49, 6.43], "bonds_of_the_O_that_was_there_in_r2scan": "W at 1.85, W at 1.94 Å", "the_host_cells_atoms_by_number_of_bonds_in_r2scan": {"O": {"1": 17, "2": 60, "3": 4}, "W": {"5": 13, "6": 14}}, "structure_before_relaxing_made_from_the_r2scan_host": {"lattice_angstrom": [[13.076, 2.743, 0.456], [2.852, 10.944, 2.184], [0.395, 2.059, 14.539]], "positions_angstrom": {"O1": [8.55, 12.13, 15.22], "O2": [10.51, 5.98, 4.17], "O3": [5.85, 3.83, 6.12], "O4": [2.91, 10.72, 3.11], "O5": [12.76, 9.62, 3.88], "O6": [4.72, 9.64, 12.73], "O7": [7.08, 9.39, 11.33], "O8": [12.87, 6.83, 3.3], "O9": [10.05, 4.89, 6.62], "O10": [13.39, 7.77, 11.85], "O11": [3.62, 7.99, 7.64], "O12": [4.78, 4.95, 12.53], "O13": [14.14, 7.93, 5.31], "O14": [7.73, 2.81, 4.44], "O15": [4.32, 8.75, 2.22], "O16": [5.36, 11.27, 7.78], "O17": [4.28, 4.92, 7.91], "O18": [10.1, 7.51, 7.58], "O19": [7.68, 4.61, 8.01], "O20": [5.98, 8.4, 14.82], "O21": [10.49, 11.22, 4.57], "O22": [10.87, 10.92, 14.27], "O23": [13.02, 7.49, 15.55], "O24": [7.53, 10.27, 8.55], "O25": [6.2, 11.68, 1.29], "O26": [10.71, 8.49, 5.16], "O27": [15.04, 8.64, 7.47], "O28": [14.76, 5.8, 6.96], "O29": [2.77, 11.97, 0.78], "O30": [8.43, 6.86, 5.55], "O31": [8.42, 12.11, 6.99], "O32": [10.35, 10.4, 7.93], "O33": [9.4, 5.57, 13.91], "O34": [11.16, 7.65, 13.64], "O35": [6.84, 6.98, 10.2], "O36": [11.23, 9.99, 1.83], "O37": [4.05, 6.64, 10.38], "O38": [4.61, 10.13, 0.04], "O39": [5.66, 3.57, 2.86], "O40": [11.34, 9.56, 16.38], "O41": [10.44, 7.19, 16.1], "O42": [0.83, 9.67, 4.92], "O43": [7.0, 10.67, 13.68], "O44": [9.21, 9.17, 3.04], "O45": [5.45, 9.0, 9.21], "O46": [8.83, 9.38, 15.59], "O47": [13.3, 12.42, 14.07], "O48": [3.81, 6.3, 5.14], "O49": [15.44, 7.12, 3.03], "O50": [1.76, 12.27, 4.91], "O51": [2.87, 2.23, 1.25], "O52": [5.73, 6.54, 6.66], "O53": [5.84, 4.56, 9.98], "O54": [6.24, 2.3, 8.39], "O55": [7.56, 7.81, 7.87], "O56": [4.88, 6.03, 2.67], "O57": [3.48, 8.89, 4.68], "O58": [11.6, 9.11, 10.33], "O59": [13.94, 6.94, 9.09], "O60": [14.42, 9.64, 10.0], "O61": [1.92, 9.33, 0.82], "O62": [5.92, 7.24, 12.45], "O63": [7.08, 13.35, 13.02], "O64": [12.45, 8.51, 8.16], "O65": [5.74, 9.25, 6.57], "O66": [8.31, 8.07, 13.43], "O67": [9.14, 8.62, 9.79], "O68": [13.09, 9.58, 13.94], "O69": [2.41, 6.97, 3.1], "O70": [7.97, 9.53, 5.87], "O71": [7.37, 4.7, 1.19], "O72": [2.16, 5.14, 13.46], "O73": [14.06, 10.79, 16.21], "O74": [3.77, 3.1, 4.56], "O75": [3.19, 10.45, 9.34], "O76": [5.96, 7.81, 4.36], "O77": [6.43, 11.79, 5.38], "O78": [2.98, 10.42, 6.64], "O79": [14.33, 4.87, 4.31], "O80": [4.96, 5.92, 14.9], "W81": [13.32, 8.36, 10.1], "W82": [6.05, 2.9, 4.58], "W83": [6.25, 8.97, 13.02], "W84": [6.11, 3.97, 8.11], "W85": [6.86, 12.35, 14.35], "W86": [5.43, 5.96, 11.06], "W87": [10.3, 6.44, 6.01], "W88": [4.3, 7.65, 3.67], "W89": [3.29, 2.5, -0.5], "W90": [7.25, 8.71, 9.65], "W91": [13.79, 7.16, 7.08], "W92": [2.29, 10.52, 4.94], "W93": [5.59, 4.89, 1.45], "W94": [12.93, 7.74, 13.76], "W95": [9.77, 10.81, 15.77], "W96": [3.7, 6.34, 6.94], "W97": [1.13, 5.73, 3.07], "W98": [10.63, 8.91, 8.68], "W99": [15.82, 5.36, 3.66], "W100": [10.87, 9.71, 3.89], "W101": [6.96, 7.74, 6.19], "W102": [11.5, 5.9, 2.62], "W103": [9.32, 7.13, 14.56], "W104": [7.03, 10.77, 6.8], "W105": [12.69, 11.17, 15.01], "W106": [3.22, 10.26, 1.34], "W107": [4.17, 9.89, 8.09], "S108": [12.19, 6.49, 6.43]}}, "gap_in_hse06_ev": 3.6, "gap_in_r2scan_ev": 2.44, "levels": [{"charges": "+2/+1", "above_valence_edge_in_hse06_ev": 2.96, "below_conduction_edge_in_hse06_ev": 0.64, "above_valence_edge_in_r2scan_ev": 1.97}, {"charges": "+1/0", "above_valence_edge_in_hse06_ev": 1.49, "below_conduction_edge_in_hse06_ev": 2.11, "above_valence_edge_in_r2scan_ev": 0.62}, {"charges": "0/−1", "above_valence_edge_in_hse06_ev": 3.1, "below_conduction_edge_in_hse06_ev": 0.5, "above_valence_edge_in_r2scan_ev": 2.24, "notes_on_hse06": ["Here the spin changes on the atoms beside the S, and hardly on the S itself."]}, {"charges": "+2/0", "above_valence_edge_in_hse06_ev": 2.22, "below_conduction_edge_in_hse06_ev": 1.37, "above_valence_edge_in_r2scan_ev": 1.3}], "vertical_levels": [{"from_charge": "+1", "to_charge": "+2", "above_valence_edge_in_hse06_ev": -0.36, "below_conduction_edge_in_hse06_ev": 3.95, "notes_on_hse06": ["Here it lies within the valence band."]}, {"from_charge": "+1", "to_charge": "0", "above_valence_edge_in_hse06_ev": 2.61, "below_conduction_edge_in_hse06_ev": 0.99}, {"from_charge": "0", "to_charge": "+1", "above_valence_edge_in_hse06_ev": 0.36, "below_conduction_edge_in_hse06_ev": 3.24}, {"from_charge": "−1", "to_charge": "0", "above_valence_edge_in_hse06_ev": 2.44, "below_conduction_edge_in_hse06_ev": 1.16}], "u_by_charge_in_hse06_ev": {"+1": -1.47, "0": 1.61}, "states_in_hse06": [{"charge": "+2", "unpaired_electrons": 0, "carriers": "on or beside the defect", "lowest_of_the_charges_tried_at_fermi_levels": "below 2.22 eV", "formation_energy_in_r2scan_ev": 0.26, "correction_included_in_hse06_ev": 0.41, "bonds_of_the_added_S": "O at 1.62, W at 2.34 Å", "new_bonds_between_anions": ["O9–S108 at 1.62 Å"], "unpaired_electrons_tried_in_either_method": [0, 2], "starts": {"HSE06": 1, "r²SCAN": 16}, "largest_force_ev_per_angstrom": 0.039, "relaxed_positions_of_atoms_that_moved_over_0.15_angstrom": {"O2": [10.34, 6.07, 4.11], "O4": [2.71, 10.69, 3.08], "O6": [4.67, 9.66, 12.51], "O8": [12.76, 6.79, 3.45], "O9": [11.03, 5.72, 6.59], "O13": [13.97, 7.75, 5.52], "O15": [4.04, 8.67, 2.16], "O18": [10.07, 7.96, 7.36], "O21": [10.6, 11.42, 4.19], "O26": [10.7, 8.51, 4.96], "O28": [15.16, 5.82, 7.2], "O32": [10.56, 10.59, 8.2], "O33": [9.36, 5.58, 13.72], "O36": [11.36, 10.12, 1.76], "O39": [5.84, 3.8, 2.94], "O42": [0.8, 9.7, 5.07], "O46": [8.95, 9.33, 15.42], "O47": [13.59, 12.27, 14.08], "O58": [11.67, 9.25, 10.43], "O59": [14.21, 7.01, 9.32], "O60": [14.41, 9.72, 10.14], "O61": [1.8, 9.38, 0.7], "O64": [12.4, 8.24, 8.36], "O66": [8.31, 8.03, 13.25], "O69": [2.27, 6.87, 3.19], "O73": [14.0, 10.72, 16.35], "W83": [6.2, 9.04, 12.78], "W87": [10.06, 7.07, 5.77], "W88": [3.88, 7.51, 3.55], "W90": [7.24, 8.5, 9.43], "W91": [14.02, 7.02, 7.4], "W97": [0.88, 5.33, 3.26], "W98": [10.68, 9.05, 8.84], "W100": [11.0, 9.92, 3.57], "W101": [6.67, 7.9, 5.87], "W102": [11.25, 5.76, 2.57], "W103": [9.26, 7.12, 14.38], "W105": [12.86, 11.06, 14.97], "S108": [12.56, 5.27, 6.87]}}, {"charge": "+1", "unpaired_electrons": 1, "carriers": "on or beside the defect", "formation_energy_in_r2scan_ev": 2.23, "correction_included_in_hse06_ev": 0.15, "bonds_of_the_added_S": "W at 2.43, W at 2.64 Å", "atoms_with_most_spin": [{"atom": "S108", "spin": 0.86}], "unpaired_electrons_tried_in_either_method": [1], "starts": {"HSE06": 1, "r²SCAN": 15}, "largest_force_ev_per_angstrom": 0.028, "relaxed_positions_of_atoms_that_moved_over_0.15_angstrom": {"O1": [8.47, 12.02, 15.28], "O2": [10.41, 5.9, 4.09], "O4": [2.63, 10.67, 3.01], "O6": [4.72, 9.61, 12.51], "O7": [7.08, 9.31, 11.19], "O8": [12.77, 6.79, 3.45], "O9": [9.6, 4.89, 6.41], "O11": [3.66, 8.12, 7.57], "O13": [14.07, 7.83, 5.47], "O14": [7.85, 2.79, 4.59], "O15": [4.02, 8.72, 2.08], "O16": [5.47, 11.35, 7.85], "O17": [4.38, 5.13, 7.87], "O18": [10.17, 7.3, 7.52], "O19": [7.68, 4.44, 8.25], "O21": [10.4, 11.09, 4.58], "O26": [10.68, 8.34, 5.16], "O27": [15.07, 8.83, 7.48], "O28": [15.25, 5.98, 7.15], "O30": [8.27, 7.01, 5.34], "O32": [10.42, 10.15, 7.9], "O33": [9.4, 5.63, 13.63], "O35": [6.73, 6.87, 10.12], "O36": [11.13, 9.86, 1.89], "O37": [3.94, 6.61, 10.54], "O39": [5.98, 3.9, 3.0], "O40": [11.37, 9.42, 16.34], "O41": [10.41, 6.99, 16.07], "O42": [0.81, 9.73, 5.1], "O44": [9.2, 8.99, 3.05], "O46": [8.97, 9.28, 15.48], "O52": [5.73, 6.76, 6.52], "O53": [5.68, 4.53, 10.04], "O54": [6.03, 2.28, 8.42], "O56": [4.85, 6.13, 2.56], "O59": [14.32, 7.09, 9.27], "O60": [14.3, 9.82, 10.03], "O61": [1.76, 9.45, 0.61], "O64": [12.48, 8.15, 8.29], "O65": [5.74, 9.42, 6.49], "O66": [8.35, 8.1, 13.26], "O67": [9.12, 8.43, 9.71], "O69": [2.27, 6.93, 3.09], "O71": [7.42, 4.65, 0.98], "O74": [3.93, 3.22, 4.45], "O75": [3.24, 10.59, 9.3], "O76": [5.87, 7.96, 4.19], "O79": [14.42, 5.0, 4.54], "O80": [5.0, 5.85, 15.07], "W82": [6.19, 3.04, 4.63], "W83": [6.27, 9.02, 12.77], "W87": [9.96, 6.44, 5.87], "W88": [3.88, 7.53, 3.44], "W90": [7.21, 8.46, 9.37], "W91": [14.11, 7.18, 7.34], "W96": [3.78, 6.49, 6.89], "W97": [0.84, 5.38, 3.2], "W98": [10.62, 8.71, 8.71], "W101": [6.73, 8.0, 5.74], "W102": [11.29, 5.71, 2.51], "W103": [9.3, 7.14, 14.36], "W104": [7.17, 10.86, 6.88], "W106": [3.05, 10.28, 1.26], "W107": [4.23, 10.03, 8.07], "S108": [12.37, 5.65, 6.6]}}, {"charge": "0", "unpaired_electrons": 0, "lowest_of_the_charges_tried_at_fermi_levels": "above 2.22 eV and below 3.10 eV", "formation_energy_in_r2scan_ev": 2.85, "bonds_of_the_added_S": "W at 2.25, W at 2.50 Å", "unpaired_electrons_tried_in_either_method": [0, 2], "starts": {"HSE06": 1, "r²SCAN": 15}, "largest_force_ev_per_angstrom": 0.017, "relaxed_positions_of_atoms_that_moved_over_0.15_angstrom": {"O4": [2.68, 10.67, 3.03], "O6": [4.69, 9.65, 12.55], "O8": [12.8, 6.8, 3.44], "O9": [9.62, 4.94, 6.5], "O15": [4.07, 8.72, 2.1], "O17": [4.36, 5.08, 7.87], "O19": [7.67, 4.45, 8.22], "O28": [15.23, 5.94, 7.17], "O30": [8.31, 7.03, 5.38], "O33": [9.39, 5.63, 13.71], "O39": [5.89, 3.81, 2.95], "O41": [10.4, 7.04, 16.1], "O42": [0.8, 9.72, 5.08], "O46": [8.98, 9.3, 15.47], "O52": [5.74, 6.71, 6.55], "O54": [6.04, 2.28, 8.42], "O59": [14.15, 7.02, 9.26], "O60": [14.32, 9.77, 10.07], "O61": [1.79, 9.43, 0.64], "O64": [12.45, 8.34, 8.26], "O65": [5.75, 9.38, 6.49], "O66": [8.32, 8.07, 13.28], "O71": [7.41, 4.69, 1.04], "O74": [3.9, 3.19, 4.48], "O76": [5.87, 7.91, 4.21], "W83": [6.23, 9.03, 12.79], "W87": [10.04, 6.46, 5.96], "W88": [3.91, 7.54, 3.47], "W90": [7.25, 8.5, 9.39], "W91": [14.01, 7.08, 7.28], "W97": [0.89, 5.39, 3.19], "W101": [6.74, 7.93, 5.77], "W102": [11.29, 5.74, 2.55], "W103": [9.29, 7.16, 14.39], "W104": [7.15, 10.83, 6.86], "S108": [12.36, 5.74, 6.53]}}, {"charge": "−1", "unpaired_electrons": 1, "carriers": "on or beside the defect", "lowest_of_the_charges_tried_at_fermi_levels": "above 3.10 eV", "formation_energy_in_r2scan_ev": 5.09, "correction_included_in_hse06_ev": -0.04, "bonds_of_the_added_S": "W at 2.25, W at 2.44 Å", "atoms_with_most_spin": [{"atom": "W87", "spin": 0.55, "from_the_added_atom_angstrom": 2.4, "bonds": "O at 1.67, O at 1.94, O at 1.97, O at 1.99, O at 2.22, S at 2.44 Å"}, {"atom": "W91", "spin": 0.12, "from_the_added_atom_angstrom": 2.2, "bonds": "O at 1.67, O at 1.99, O at 2.00, O at 2.01, O at 2.24, S at 2.25 Å"}], "unpaired_electrons_tried_in_either_method": [1], "starts": {"HSE06": 1, "r²SCAN": 8}, "largest_force_ev_per_angstrom": 0.033, "relaxed_positions_of_atoms_that_moved_over_0.15_angstrom": {"O2": [10.39, 5.95, 4.05], "O4": [2.7, 10.68, 3.04], "O9": [9.62, 4.86, 6.4], "O13": [14.12, 7.83, 5.42], "O15": [4.08, 8.72, 2.12], "O17": [4.36, 5.05, 7.89], "O19": [7.69, 4.47, 8.22], "O28": [15.23, 5.93, 7.19], "O30": [8.29, 7.02, 5.41], "O33": [9.37, 5.62, 13.71], "O39": [5.87, 3.77, 2.94], "O41": [10.41, 7.04, 16.05], "O42": [0.79, 9.74, 5.09], "O46": [8.98, 9.31, 15.47], "O52": [5.74, 6.68, 6.58], "O54": [6.06, 2.29, 8.44], "O58": [11.55, 8.98, 10.39], "O59": [14.14, 7.02, 9.27], "O60": [14.28, 9.81, 10.08], "O61": [1.8, 9.42, 0.67], "O64": [12.49, 8.4, 8.25], "O74": [3.88, 3.2, 4.49], "O76": [5.85, 7.9, 4.24], "W83": [6.22, 9.04, 12.82], "W87": [10.09, 6.4, 5.95], "W88": [3.93, 7.55, 3.5], "W90": [7.28, 8.53, 9.42], "W91": [14.02, 7.07, 7.29], "W97": [0.89, 5.39, 3.19], "W101": [6.76, 7.9, 5.8], "W102": [11.29, 5.75, 2.54], "W103": [9.29, 7.15, 14.4], "S108": [12.35, 5.73, 6.61]}}]}